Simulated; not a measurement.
{"formula": "LaCu4In8", "space_group": "I4/mmm", "property": "relaxed structure and formation energy", "method": {"name": "r²SCAN", "program": "dft", "known_error": "On alloys and other crystals with few anions or none in our tests, it missed measured formation enthalpies by 0.05 eV per atom and volumes by 1.5% on average. Its competing phases and elements may have used any of our builds. Put on one zero, their energies agreed within 0.13 meV per atom in nine of ten, but about one magnetic run in fifty ended in another state."}, "notes": ["A learned potential took the relaxation's first steps, and DFT finished it. No distortion of lower symmetry was looked for, except any that an order of spins or orbitals brings, so the crystal may be unstable against one.", "The hull is built from a list of measured and predicted phases of these elements, in the same method. Most of those were relaxed by a learned potential and then loosely by DFT, which in a few left the potential's cell as it was.", "In our tests the cohesive energies of 22 transition metals missed by 0.4 eV per atom on average, and a compound carries its elements' errors in proportion.", "The states at the Fermi level are averaged over about 0.1 eV.", "A label such as In1 counts that element's sites, in the structure's order.", "The formation energy is relative to double hcp La, fcc Cu and tetragonal In.", "Our list of phases has no other structure of this formula, so none was compared."], "values": {"formation_energy_eV_per_atom": -0.143, "energy_above_hull_meV_per_atom": 91, "cohesive_energy_eV_per_atom": 3.12, "band_gap_eV": 0.0, "states_at_fermi_level_per_eV_per_atom": 0.34, "unenhanced_sommerfeld_coefficient_mJ_per_K2_per_mol_of_atoms": 0.79, "density_g_per_cm3": 8.24, "volume_Å3_per_atom": 20.34, "magnetic_order": "none", "dimensions_of_bonding": 3, "is_polar": false, "nearest_neighbours_Å": {"Cu–In": 2.81, "La–In": 3.28}, "neighbours": {"La": "12 In (4 at 3.28 and 8 at 3.55 Å) and 8 Cu at 3.69 Å", "Cu": "8 In (4 at 2.81 and 4 at 2.93 Å), 2 Cu at 2.84 Å and 2 La at 3.69 Å [icosahedron]", "In1": "4 Cu at 2.93 Å, 9 In (5 at 3.07 to 3.11 and 4 at 3.58 Å) and 1 La at 3.28 Å", "In2": "4 Cu at 2.81 Å, 6 In (2 at 3.00, 2 at 3.07 and 2 at 3.11 Å) and 2 La at 3.55 Å [distorted icosahedron]"}, "lowest_mixture_of_other_formulas": [{"formula": "CuIn2", "space_group": "Fm-3m", "share_of_atoms": 0.462, "formation_energy_eV_per_atom": -0.078, "structure_is_by_analogy": true}, {"formula": "LaCuIn3", "space_group": "I4mm", "share_of_atoms": 0.385, "formation_energy_eV_per_atom": -0.489, "structure_is_by_analogy": true}, {"formula": "CuIn", "space_group": "P6/mmm", "share_of_atoms": 0.154, "formation_energy_eV_per_atom": -0.061, "structure_is_from": "Alexandria"}], "energy_above_that_mixture_meV_per_atom": 91}, "structure": {"cell": {"a": 9.646, "c": 5.683}, "sites": [["La", "2a", 0, 0, 0], ["Cu", "8f", 0.25, 0.25, 0.25], ["In", "8i", 0.3401, 0, 0], ["In", "8j", 0.28, 0.5, 0]], "relaxed_in": "r²SCAN", "before_relaxation": {"source": "a guess, made by putting other elements into a structure that a learned potential had relaxed, and scaling its cell", "space_group": "I4/mmm", "cell": {"a": 9.719, "c": 5.683}, "sites": [["La", "2a", 0, 0, 0], ["Cu", "8f", 0.25, 0.25, 0.25], ["In", "8i", 0.3496, 0, 0], ["In", "8j", 0.2807, 0.5, 0]]}}, "notes_on_the_results": {"notes": ["No lower state came from starting with parallel spins."]}, "run_times": {"relaxation_and_ground_state": ["The learned potential PET-MAD, first guess at the structure, which DFT may not use (13 atoms): 10 s on 4 vCPUs (AMD EPYC).", "r²SCAN single point, 5 runs (13 atoms): from 10 s (160 k-points, light settings) to 18 s (360 k-points) on 4 vCPUs, summing to 76 s.", "r²SCAN relaxation (13 atoms, 160 k-points, 5 steps): 12 s on 16 vCPUs (Intel Xeon).", "r²SCAN single point with band energies (13 atoms, 160 k-points, bands at 84 k-points): 8 s on 16 vCPUs (AMD EPYC).", "Together these used 11 vCPU-minutes."]}}